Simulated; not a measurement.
{"formula": "Cu2SiS3", "space_group": "Cc", "property": "point defect", "of": {"defect": "Al on Si's site"}, "method": {"name": "r²SCAN supercell at one k-point, searched from several starting structures in PBEsol, corrected for its size, and set against HSE06's band edges", "program": "VASP 6.6.1, with our DFT code for the band edges and the permittivity, and pydefect 0.10.1 for the correction", "known_error": "Twenty-four acceptors' levels were 0.26 eV from measured ones on average, and mostly too deep; formation energies were 0.5 eV off for Schottky and Frenkel pairs, nearly all in halides, and a like calculation of neutral oxygen vacancies was 0.8 eV off."}, "notes": ["Charges from +1 to −1 were calculated, in a supercell of 48 atoms whose images lie 9.6 Å apart. There, at one mean-value k-point, away from Γ, VASP relaxed six defect structures with PBEsol, and then, with r²SCAN, the best at each charge that the defect held. A relaxation stops, often at its first step in the second functional, once it is predicted to gain under 4 meV more in the first or 8 meV in the second, and that gain is counted. One that runs out of steps may have up to 50 meV left. The size correction (after Kumagai and Oba) uses a static permittivity of 9.0 to 10.7 by axis.", "The remaining notes are on the crystal's structure and ground state.", "r²SCAN puts Cu's and Ag's filled d levels too high, so such a compound's gap is typically 0.6 to 1.1 eV too narrow, and can close."], "caution": "Some of these results are doubtful; see the notes after them.", "structure": {"cell": {"a": 6.308, "b": 11.103, "c": 6.288, "beta": 108.32}, "sites": [["Cu", "4a", 0, 0.0875, 0], ["Cu", "4a", 0, 0.2549, 0.4969], ["Si", "4a", 0.0215, 0.4152, 0.0197], ["S", "4a", 0.3716, 0.4158, 0.1168], ["S", "4a", 0.3821, 0.2387, 0.6171], ["S", "4a", 0.387, 0.0758, 0.1442]], "relaxed_in": "r²SCAN", "starting_structure": "a calculated one from the Materials Project"}, "values": {"host_band_gap_eV": 2.46, "stable_charges": [0, -1], "transition_levels": [{"charges": "0/-1", "above_valence_band_eV": 0.18, "below_conduction_band_eV": 2.27, "kind": "probably a shallow acceptor"}], "formation_energy_with_fermi_level_at_valence_band_top_eV": {"0": 1.01, "-1": 1.19}, "formation_energy_with_fermi_level_in_mid_gap_eV": -0.04, "growth_for_these_energies": {"favours_the_defect": "most", "chemical_potentials_from_elements_at_0_K_eV": {"Al": -1.86, "Si": -0.28}, "in_equilibrium_with": ["the phases into which the crystal would decompose, in its place", "solid Cu₅Si₂S₇ (structure by analogy)", "solid CuAlS₂ from the Materials Project"]}, "unpaired_electrons": {"0": 1, "-1": 0}}, "ground_state": {"method": "r²SCAN", "program": "our DFT code", "energy_above_hull_meV_per_atom": 6, "magnetic_order": "none"}, "notes_on_the_results": {"notes": ["Aligned by the mean electrostatic potential, HSE06's valence-band top lies 0.72 eV below r²SCAN's, and its conduction-band bottom 0.11 eV above r²SCAN's, whose gap is 1.63 eV with the supercell's settings. Unless it is said below, a deep level stays put while those edges move, so its depth changes by that edge's shift.", "At a charge of 0 the hole has a wide orbital made of the band's own states, so that hole's energy is counted from the valence-band top, and moves with it from r²SCAN to HSE06.", "At a charge of −1, it has 4 S at 2.19 to 2.34 Å, where Si had 4 S at 2.10 to 2.25 Å. At a charge of 0, with one unpaired electron, it has 4 S at 2.20 to 2.34 Å, where Si had 4 S at 2.10 to 2.25 Å.", "These energies put the crystal 6 meV per atom above its competing phases of other formulas, which is within the functional's error, so it is taken as level with them, which narrows the chemical potentials' range or fixes them.", "The following capture's numbers are only for information, and aren't settled, since a carrier has a wide orbital, which so small a cell confines. At a charge of 0 the defect can capture an electron from the conduction-band bottom, which frees 2.27 eV. The atoms then move, by 0.7 amu^½ Å in mass-weighted distance, and give 0.06 eV to phonons, so the emission peaks at 2.21 eV. Of that relaxation, 0.04 eV is the correction for the cell's size, mostly for the ions' polarisation beyond it. The motion and its forces are only those within the cell. They relax too little within the cell for the phonons' energy to be told from noise, but by a classical estimate the band is 0.13 eV wide at half its height at 300 K. As it came, that energy is 36 meV, for a Huang–Rhys factor of 1.7, which is only for information. The two states' parabolas cross 19.5 eV up, which is the classical barrier to capture without light. Any error in HSE06's gap passes into these energies.", "With the Fermi level less than 1.27 eV below the conduction-band bottom its energy is below zero, so it would form until it had pushed the Fermi level back.", "The level (0/−1) is probably shallow, since nearly all of its depth is the correction for the cell's size. Only the nearest neighbours are listed, so longer bonds may be left out. HSE06 often makes so wide a gap too narrow, by a few tenths of an eV or, in the widest, by over 2 eV, so levels may lie further from one edge or both than is given, and one just inside the true gap may be missed. The edges' error also passes into the formation energies of charged states, and of those with a shallow or localised carrier."]}, "run_times": {"this_property": ["Our DFT code, r²SCAN single point (12 atoms, 45 k-points): 6 s on 4 vCPUs (AMD EPYC 9R45).", "Our DFT code, HSE06 single point with band energies (12 atoms, 45 k-points, bands at 4 k-points): 86 s on 16 vCPUs (AMD EPYC).", "Our DFT code, r²SCAN single point with band energies (12 atoms, 108 k-points, bands at 4 k-points): 20 s on 4 vCPUs (AMD EPYC).", "Our DFT code, r²SCAN DFPT Γ-point phonons, permittivity and Born charges with their ground state (12 atoms, 80 k-points, further k-points of its own for the field's response): 86 s on 16 vCPUs (AMD EPYC).", "pydefect, finite-size charge corrections, 7 runs: 2 to 3 s each on 4 vCPUs (AMD EPYC), summing to 18 s.", "Its runs, timed or not, include those on the perfect crystal, and any on an element, but not those behind its hull of competing phases."]}}